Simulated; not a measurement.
{"formula": "Rb2ZnI4", "space_group": "P2_1/m", "property": "Seebeck coefficient against doping and temperature", "of": {"carriers": "electrons"}, "method": {"name": "Boltzmann equation at a constant relaxation time, on HSE06's bands with spin–orbit coupling, as our own script fitted them to its levels and r²SCAN's", "program": "The DFT code and BoltzTraP2 26.3.1", "known_error": "In our only tests with gaps over 1 eV in r²SCAN, on three oxides and TiCoSb, whose gaps reach 2.2 eV, it fell short of all 14 measured coefficients, typically by a third. Our checks add no k-points between the lines that a note describes, so a value can occasionally be off by several times what they show, above all where many bands cross near an edge, as in a supercell."}, "notes": ["Each mass is that of one parabolic band with as many electrons and the same conductivity or Seebeck coefficient.", "While one sign of carrier conducts, the coefficient depends on how the relaxation time changes with energy, and not on its length. The second set of values has scattering in proportion to the density of states, which in doped crystals missed measurements by more, nearly always falling short, and sometimes had the wrong sign.", "Doping only moves the Fermi level in the static crystal's bands, which is crude at 10²¹ per cm³. Phonon drag and polarons are left out, and whether the crystal can be so doped or so heated isn't calculated.", "The remaining notes are on the crystal's structure and ground state.", "The gap of a halide in r²SCAN+rVV10 is typically 25 to 35% too narrow, by our tests.", "With spin–orbit coupling a gap in r²SCAN+rVV10 is usually too narrow, so it needn't be nearer the real one than the gap without."], "caution": "Some of these results are doubtful; see the notes after them.", "values": {"net_doping_per_cm3": [1e+18, 1e+19, 1e+20, 1e+21], "seebeck_coefficient_microvolt_per_K": {"300 K": [-374, -188, -75, -15], "600 K": [-486, -294, -140, -31], "900 K": [-559, -364, -188, -50]}, "seebeck_coefficient_with_scattering_by_density_of_states_microvolt_per_K": {"300 K": [-321, -137, -1, 1], "600 K": [-407, -213, -50, -5], "900 K": [-468, -272, -97, -9]}, "seebeck_coefficient_by_axis_microvolt_per_K": {"best conducting": {"300 K": [-376, -191, -84, -22], "600 K": [-497, -306, -154, -47], "900 K": [-576, -380, -204, -69]}, "second": {"300 K": [-377, -191, -81, -7], "600 K": [-494, -301, -148, -14], "900 K": [-565, -369, -191, -26]}, "third": {"300 K": [-365, -177, -39, 34], "600 K": [-448, -253, -77, 43], "900 K": [-496, -299, -110, 27]}}, "conductivity_over_relaxation_time_1e18_per_ohm_m_s": {"300 K": [0.069, 0.68, 5.4, 28], "600 K": [0.059, 0.58, 4.8, 27], "900 K": [0.049, 0.48, 4.3, 25]}, "conductivity_over_relaxation_time_by_axis_1e18_per_ohm_m_s": {"best conducting": {"300 K": [0.081, 0.8, 6.8, 45], "600 K": [0.072, 0.71, 6.4, 45], "900 K": [0.064, 0.64, 5.9, 43]}, "second": {"300 K": [0.079, 0.77, 6.6, 36], "600 K": [0.069, 0.68, 6.0, 33], "900 K": [0.059, 0.59, 5.4, 30]}, "third": {"300 K": [0.048, 0.46, 2.8, 1.5], "600 K": [0.035, 0.33, 2.1, 1.7], "900 K": [0.023, 0.22, 1.5, 1.9]}}, "fermi_level_above_the_conduction_band_bottom_eV": {"300 K": [-0.05, 0.02, 0.16, 0.46], "600 K": [-0.16, -0.03, 0.13, 0.45], "900 K": [-0.3, -0.12, 0.09, 0.44]}, "conductivity_mass_in_electron_masses": {"300 K": [0.41, 0.42, 0.52, 1.0], "600 K": [0.48, 0.49, 0.58, 1.1], "900 K": [0.58, 0.59, 0.66, 1.1]}, "seebeck_mass_in_electron_masses": {"300 K": [0.39, 0.4, 0.56, 0.49], "600 K": [0.47, 0.48, 0.6, 0.52], "900 K": [0.55, 0.56, 0.62, 0.56]}, "highest_power_factor_over_relaxation_time_1e10_W_per_m_K2_s": {"300 K": 3.5, "600 K": 9.9, "900 K": 16}, "doping_at_that_power_factor_per_cm3": {"300 K": 2e+20, "600 K": 2e+20, "900 K": 2e+20}, "seebeck_coefficient_at_that_power_factor_microvolt_per_K": {"300 K": -63, "600 K": -114, "900 K": -148}, "with_a_coefficient_of_at_least_100_microvolt_per_K": {"highest_power_factor_over_relaxation_time_1e10_W_per_m_K2_s": {"300 K": 2.6}, "doping_at_that_power_factor_per_cm3": {"300 K": 4e+19}, "seebeck_coefficient_at_that_power_factor_microvolt_per_K": {"300 K": -101}}, "gap_of_these_bands_eV": 3.91}, "structure": {"cell": {"a": 7.567, "b": 8.058, "c": 10.287, "beta": 109.81}, "sites": [["Rb", "2e", 0.1942, 0.25, 0.0376], ["Rb", "2e", 0.2967, 0.25, 0.5869], ["Zn", "2e", 0.8037, 0.25, 0.2163], ["I", "2e", 0.5798, 0.25, 0.3596], ["I", "2e", 0.6308, 0.25, 0.9472], ["I", "4f", 0.0256, 0.5066, 0.2799]], "relaxed_in": "r²SCAN+rVV10", "starting_structure": "a calculated one from the Materials Project"}, "ground_state": {"method": "r²SCAN+rVV10", "program": "dft", "energy_above_hull_meV_per_atom": 0, "magnetic_order": "none"}, "notes_on_the_results": {"notes": ["The bands are r²SCAN's, corrected by a fit to HSE06's own levels at 34 k-points. Near the edges the fit misses a point that is left out of it by about 2 meV, on average.", "The bands have a gap of 3.91 eV, against a gap of 3.42 eV in r²SCAN with spin–orbit coupling.", "Within 0.3 eV of their bottom, the conduction bands have minima at Γ (one valley) and at the zone-boundary point k = (0.5, 0, 0) (one valley, 0.17 eV higher). Here k is in the reciprocal axes of the conventional cell. Valleys with a barrier of under 15 meV between them count as one. Where two bands cross, the interpolation can make the crossing look like a valley.", "The sums count the calculated bands' states within 1.2 eV of the band edges, with BoltzTraP2's limit on the Fermi function's argument (fd._FD_XMAX) set to 60. For the second set, our script finds the mean squared velocity at each energy in bins of 0.005 meV, on up to eight randomly shifted k-meshes.", "BoltzTraP2 interpolated the bands from 385 k-points that symmetry leaves distinct, and misses further points near the edges by about 1 meV. The crystal's lattice planes lie up to 9.7 Å apart, so each k-point near a band edge was put on a line of 12 across the zone, at right angles to those planes. As a check, the sums were repeated with lines of half as many, and with a Fourier series that is smoother from one line to the next, each time with other random shifts. That changes the given tables of Seebeck coefficients and conductivities by 1% or less, with a coefficient's size taken as at least 86 μV/K and at most 500.", "The values without an axis are for grains of all orientations side by side. In so low a symmetry the axes are the conductivity's principal ones, which are found anew at each doping and temperature. It can conduct under 5% as well along the third as it does at best, so the coefficient there is of little use.", "The highest power factor is sought among the dopings of 10¹⁷ to 10²¹ per cm³ that give the coefficient the carriers' own sign, and leave the Fermi level within 0.5 eV of the gap. At 300 K its coefficient is under 100 μV/K in size, so the carriers' own conduction of heat would leave a poor thermoelectric."]}, "run_times": {"this_property": ["r²SCAN single point (14 atoms, 3×3×3 k-mesh): 15 s on 4 vCPUs (AMD EPYC).", "r²SCAN single point (14 atoms, 72 k-points): 11 s on 16 vCPUs (AMD EPYC).", "r²SCAN single point with band energies (14 atoms, 3×3×3 k-mesh, bands at 51 k-points): 16 s on 16 vCPUs (AMD EPYC).", "r²SCAN single point with band energies (14 atoms, 3×3×3 k-mesh, bands at 16 k-points): 22 s on 4 vCPUs (AMD EPYC).", "r²SCAN+SOC single point with band energies, 6 runs (14 atoms, 3×3×3 k-mesh): from 19 s (bands at 4 k-points) to 96 s (bands at 46 k-points) on 16 vCPUs, summing to 5.3 min.", "Gaussian-process model of a hybrid's correction to the bands, 3 runs: 1 s each on 4 vCPUs (AMD EPYC), summing to 3 s.", "HSE06+SOC single point with band energies, 3 runs (14 atoms, 6 k-points, light settings): from 60 s to 2.8 min (both of those: bands at 9 k-points) on 32 vCPUs, summing to 5.8 min.", "r²SCAN+SOC single point with band energies, 4 runs (14 atoms, 3×3×3 k-mesh): from 72 s to 3.0 min (both of those: bands at 62 k-points) on 16 vCPUs (Intel Xeon), summing to 9.3 min.", "BoltzTraP2, band interpolation and Boltzmann transport, 3 runs (14 atoms, 13 bands): from 11 s to 13 s (both of those: 385 irreducible k-points) on 4 vCPUs (AMD EPYC), summing to 35 s.", "BoltzTraP2, band interpolation and search for valleys (14 atoms, 13 bands, 144 irreducible k-points): 2 s on 4 vCPUs (AMD EPYC).", "Together these used 7.2 vCPU-hours."]}}